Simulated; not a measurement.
{"formula": "Ti2FeIr9", "space_group": "P4/mmm", "property": "Bader charges", "method": {"name": "r²SCAN, with Bader's analysis of the density", "program": "our DFT code", "known_error": "In our tests on over 100 crystals, our DFT code's and VASP's mean charges of an element differed by 0.01 e in the median, and by about 0.3 e at most, in perchlorates, where our DFT code's match a calculation with all the electrons."}, "notes": ["Sites are numbered by element in the order of the structure's list, and are given only where an element's atoms differ by 0.05 e or more.", "A Bader charge is not an oxidation state: in a salt it's usually smaller, and in an alloy it also counts how the atoms share the space.", "Our own script averages the atoms' charges, and gives any maximum of the density on a bond between two like atoms of a non-metal or metalloid to those atoms.", "Electrons between the atoms, as in an electride, count as an atom's unless the density has a maximum there.", "The values leave out spin–orbit coupling.", "The remaining notes are on the crystal's structure and ground state.", "r²SCAN puts the magnetic metals Cr, Fe and Co too low in energy beside many of their compounds, so one that has been made can seem unstable, most of all where that element is among its competing phases.", "r²SCAN can give a metal moments that are too large, or that the real one lacks, and can choose the wrong order."], "values": {"mean_charges_e": {"Ti": 1.64, "Fe": 0.91, "Ir": -0.47}, "charges_of_unlike_sites_e": {"Ir1": -0.34, "Ir2": -0.53, "Ir3": -0.53, "Ir4": -0.43}, "mean_basin_volumes_Å3": {"Ti": 8.2, "Fe": 9.1, "Ir": 16.0}}, "structure": {"cell": {"a": 3.837, "c": 11.509}, "sites": [["Ti", "2g", 0, 0, 0.3321], ["Fe", "1a", 0, 0, 0], ["Ir", "1c", 0.5, 0.5, 0], ["Ir", "2e", 0, 0.5, 0.5], ["Ir", "2h", 0.5, 0.5, 0.3327], ["Ir", "4i", 0, 0.5, 0.1645]], "relaxed_in": "r²SCAN", "starting_structure": "a calculated one from the Alexandria database"}, "ground_state": {"method": "r²SCAN", "program": "our DFT code", "energy_above_hull_meV_per_atom": 11, "magnetic_order": "ferromagnetic"}, "run_times": {"this_property": ["Our DFT code, r²SCAN single point with Bader charges (12 atoms, 648 k-points, spin-polarised): 38 s on 16 vCPUs (AMD EPYC)."]}}